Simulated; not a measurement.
{"formula": "HgCd2O3", "space_group": "R-3m", "property": "point defect", "of": {"defect": "Hg on Cd's site"}, "method": {"name": "DD-RSH-CAM supercell at one k-point, with the atoms held where r²SCAN left them after a search in PBEsol, and corrected for its size", "program": "VASP 6.6.1, with our DFT code for the band gap and the permittivities, and pydefect 0.10.1 for the correction", "known_error": "This sort of defect wasn't checked systematically, but donors' levels deeper than 0.1 eV were 0.4 eV from measured ones on average, and anion vacancies' 0.2 eV."}, "notes": ["Charges from +2 to −2 were calculated, in a supercell of 54 atoms whose images lie 10.3 Å apart. There, at one mean-value k-point, away from Γ, VASP relaxed 17 defect structures with PBEsol, and then, with r²SCAN, the best at each charge that the defect held. A relaxation stops, often at its first step in the second functional, once it is predicted to gain under 4 meV more in the first or 8 meV in the second, and that gain is counted. One that runs out of steps may have up to 50 meV left. The size correction (after Kumagai and Oba) uses a static permittivity of 11.8 to 12.6 by axis.", "An electron that might trap itself beside it wasn't sought. Only the nearest neighbours are listed, so longer bonds may be left out.", "In our tests on nine oxides of Zn, Cd or main-group metals, DD-RSH-CAM's gap was always wider than the measured one, by 0.7 eV on average. So this gap may be too wide, and levels may lie nearer one edge or both than is given.", "The remaining notes are on the crystal's structure and ground state.", "The gap of an oxide of Zn, Cd, In or tetravalent Sn in r²SCAN is often half the real one."], "values": {"host_band_gap_eV": 1.99, "stable_charges": [1, 0], "transition_levels": [{"charges": "+1/0", "above_valence_band_eV": 0.72, "below_conduction_band_eV": 1.27}]}, "structure": {"cell": {"a": 3.42, "c": 26.827}, "sites": [["Hg", "3a", 0, 0, 0], ["Cd", "6c", 0, 0, 0.2161], ["O", "3b", 0, 0, 0.5], ["O", "6c", 0, 0, 0.0736]], "relaxed_in": "r²SCAN", "starting_structure": "a calculated one from the Alexandria database"}, "ground_state": {"method": "r²SCAN", "program": "our DFT code", "energy_above_hull_meV_per_atom": 7, "magnetic_order": "none"}, "notes_on_the_results": {"notes": ["VASP then ran DD-RSH-CAM on three of the defect's structures and on the perfect cell, with the atoms held. Those are the states that were stable in r²SCAN or might become so, and the hybrid hasn't tested any other charge. The valence-band top is the perfect cell's highest level, moved by r²SCAN's step from its k-point to the true top, and the gap of 2.0 eV is DD-RSH-CAM's by our DFT code. These values leave out spin–orbit coupling, which widens the ground state's gap by 0.03 eV. DD-RSH-CAM's share of exact exchange falls from 100% at short range to 18% at long range, which is the inverse of the crystal's electronic permittivity, and is half way between at 0.4 Å.", "As the Fermi level rises through the gap, the defect's charge goes from +1 to 0. (+1/0) lies 0.72 eV above the valence-band top and 1.27 eV below the conduction-band bottom. No negative state was found to be stable in the gap.", "Counting from the valence-band top, the study from r²SCAN's energies, in HSE06's gap of 1.3 eV, has (+1/0) at 0.29 eV. That puts (+1/0) 1.03 eV below HSE06's conduction-band bottom. That study's energy at a charge of +1 isn't plain r²SCAN's, whose self-interaction tends to spread a carrier. The trapped hole's energy is taken from its orbital, as calculated in the same structure without that carrier.", "At a charge of 0, it has 6 O at 2.34 to 2.44 Å, where Cd had 6 O at 2.30 to 2.38 Å. At a charge of +1, with one unpaired electron and 60% of the atoms' spin on two O, it has 6 O at 2.19 to 2.51 Å, where Cd had 6 O at 2.30 to 2.38 Å."]}, "run_times": {"this_property": ["Our DFT code, r²SCAN DFPT permittivity and Born charges with their ground state (6 atoms, 512 k-points, 1,352-point k-mesh for the density and further k-points of its own for the field's response): 2.0 min on 16 vCPUs (AMD EPYC).", "Our DFT code, RPA@r²SCAN dielectric matrix at one q-point with its ground state (6 atoms, 16 k-points, 813 empty bands, 150 eV screening cutoff): 11 s on 4 vCPUs (AMD EPYC).", "Our DFT code, DD-RSH-CAM single point (6 atoms, 169 k-points): 32 s on 16 vCPUs (AMD EPYC).", "Our DFT code, DD-RSH-CAM's screened stand-in single point with band energies, 2 runs (6 atoms, 169 k-points): 43 s (bands at 1 k-point) and 56 s (bands at 3 k-points) on 16 vCPUs (AMD EPYC).", "Our DFT code, r²SCAN single point (6 atoms, 98 k-points): 15 s on 4 vCPUs (Intel Xeon).", "Our DFT code, HSE06 single point with band energies, 2 runs (6 atoms, 169 k-points): 24 s (bands at 1 k-point) and 40 s (bands at 3 k-points) on 16 vCPUs (AMD EPYC).", "Our DFT code, r²SCAN single point with band energies (6 atoms, 432 k-points, bands at 4 k-points): 6 s on 4 vCPUs (AMD EPYC).", "Our DFT code, r²SCAN DFPT Γ-point phonons, permittivity and Born charges with their ground state (6 atoms, 512 k-points, 1,352-point k-mesh for the density and further k-points of its own for the field's response): 15 min on 4 vCPUs (Intel Xeon Platinum 8488C).", "pydefect, finite-size charge corrections, 21 runs: 2 to 4 s each on 4 vCPUs, summing to 49 s.", "Its runs, timed or not, include those on the perfect crystal, and the semilocal search for the defect's structures."]}}